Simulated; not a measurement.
{"material": "amorphous In₂O₃", "defect": "C in place of O", "method": "These results are calculated by density functional theory, in the hybrid HSE06 unless a key names another functional. The film is modelled by 6 periodic cells, with no surface, which were chosen from 8 for a low energy and a wide gap. First the learned potential PET-MAD-S 1.6 quenched them from the melt at about 60 K/ps, with springs to keep hot anions from pairing. r²SCAN then aged each by keeping whichever of over 100 local disturbances lowered it, and r²SCAN+rVV10 relaxed it to zero stress. Plain r²SCAN then relaxed its atoms once more. Each site is a random O atom of a cell. The film only relaxes about the defect, and isn't melted or annealed with it, so an impurity that was there during growth may be bonded otherwise. Our plane-wave PAW DFT code relaxed each charge at fixed volume and spin, first in r²SCAN (500 eV) from distorted starts and from the neighbouring charges' structures, and then in HSE06 (450 eV) from the best of those, at the k-point (¼, ¼, ¼), with Γ too for the band edges. Spin–orbit coupling and zero-point motion are left out. Charged cells have Kumagai and Oba's correction, and vertical levels that of Gake et al., both in our own code, with the film's dielectric constants from perturbation theory in r²SCAN, at Γ in one to three of its cells.", "known_error": "In our tests, mostly on vacancies, H and main-group guests in oxides and nitrides, a site's thermodynamic level in HSE06 moved by 0.05 eV in VASP at the same structures (root mean square), by 0.2 in a cell four times as large, and by 0.2 with 60% more starts, which moved a mean of six sites by 0.1. Most hardly moved, and a few by 1 eV or more. Those starts moved HSE06's vertical levels by 0.4 eV, and formation energies in both HSE06 and r²SCAN by 0.2, apart from two sites in Si₃N₄. Where we compared them, HSE06's gaps of such cells lay from about 1.5 eV under measured ones (SiO₂ and AlN) to about 1 over (Nb₂O₅), so whether a level near an edge is in a real film's gap isn't settled.", "check_against_measurements": "In HSE06, eleven vertical levels in amorphous oxides were 0.9 eV from measured absorption, photoemission and detrapping energies (root mean square), which misses our bar of 0.6, though an absorption also has the attraction that these leave out. The error in a change was 1.2 eV, against 2.1 for predicting none. HSE06's thermodynamic levels in two silicate glasses failed against redox potentials in melts: under 80% of pairs were in order, and changes were worse than predicting none. A melt compensates each charge and these cells don't, and the errors follow the defect's charge, by about 1 eV for each unit.", "definitions": "A level is the Fermi level at which two relaxed charges are equal in energy, whatever barrier lies between them. A vertical level keeps the atoms of its first charge, and has no attraction between electron and hole. Each method's edges are its own highest filled and lowest empty levels of the same cell with nothing added. They can be tail states, and they and the film's own traps can lie on the miscoordinated atoms that a fast quench leaves. U is the level at which a charge gains an electron less that at which it loses one. It is given only at sites where every carrier is on or beside the defect, so its mean needn't be the difference of the mean levels. A carrier counts as spread if under about half of it lies in a sphere of 15 atoms' volume. So small a cell can't hold a shallow, hydrogen-like state. A state with no unpaired electron is spin-restricted. Each method has its own state of each charge, which is the lowest that it found, except that one with a spread carrier has to be 0.7 eV lower to count, and one with a carrier trapped elsewhere 0.5 eV. Charges that weren't tried can be lower, as the film itself can trap further carriers. A bond is any contact within 0.45 Å of the covalent radii's sum that no third atom bridges at over 80°. Formation energies have the Fermi level at the method's own valence edge, and exchange atoms with graphite and O₂ molecules. They leave out what the glass itself gained, where undoing the defect shows a gain. An atom's spin or share is that in its Voronoi cell.", "charges_tried": ["+2", "+1", "0", "−1", "−2"], "site": "5 of 6", "place_angstrom": [0.7, 8.58, 4.52], "bonds_of_the_O_that_was_there_in_r2scan": "In at 2.13, In at 2.22, In at 2.22, In at 2.30 Å", "the_host_cells_atoms_by_number_of_bonds_in_r2scan": {"In": {"4": 1, "5": 16, "6": 25}, "O": {"3": 18, "4": 45}}, "structure_before_relaxing_made_from_the_r2scan_host": {"lattice_angstrom": [[11.082, 0.088, -0.515], [0.084, 11.219, 0.023], [-0.516, 0.017, 11.372]], "positions_angstrom": {"In1": [3.21, 7.1, 1.6], "In2": [7.76, 7.06, 2.15], "In3": [7.23, 2.77, 7.62], "In4": [1.59, 1.68, 11.07], "In5": [4.67, 5.06, 7.81], "In6": [4.17, 2.0, 8.85], "In7": [0.44, 5.51, 0.31], "In8": [4.69, 6.57, 4.82], "In9": [-0.03, 9.4, 11.03], "In10": [6.62, 4.74, 10.38], "In11": [10.27, 2.87, 4.94], "In12": [2.03, 4.19, 6.14], "In13": [7.79, 0.8, 4.27], "In14": [5.88, 9.59, 2.87], "In15": [7.46, 8.31, 5.59], "In16": [10.37, 0.81, 7.76], "In17": [8.93, 3.39, 1.87], "In18": [9.41, 5.43, 7.63], "In19": [0.04, 0.72, 2.55], "In20": [10.26, 8.63, 7.57], "In21": [7.61, 4.67, 4.9], "In22": [3.17, 10.27, 1.17], "In23": [5.38, -0.2, 6.3], "In24": [1.41, 6.4, 8.99], "In25": [2.42, 9.97, 8.76], "In26": [5.77, 4.24, 2.2], "In27": [1.27, 4.18, 2.99], "In28": [5.88, 1.47, 0.74], "In29": [9.35, 2.78, 10.25], "In30": [10.54, 6.9, 4.77], "In31": [8.58, 10.85, 1.21], "In32": [5.67, 8.15, 8.27], "In33": [0.11, 8.11, 2.44], "In34": [7.49, 10.87, 8.99], "In35": [2.67, 9.39, 4.57], "In36": [10.71, 10.42, 4.84], "In37": [3.27, 1.39, 3.31], "In38": [5.89, 9.52, -0.27], "In39": [2.15, 0.8, 6.39], "In40": [2.9, 4.56, 11.06], "In41": [8.24, 7.45, 10.25], "In42": [4.92, 3.01, 5.35], "O43": [6.7, 10.21, 4.72], "O44": [1.82, 8.74, 1.4], "O45": [0.97, 8.45, 9.26], "O46": [10.6, 10.17, 0.95], "O47": [9.93, 4.34, 0.31], "O48": [9.5, 8.92, 5.66], "O49": [8.37, 2.82, 3.85], "O50": [9.68, 10.19, 8.94], "O51": [6.86, 9.66, 7.29], "O52": [3.96, 1.11, 5.29], "O53": [8.23, 4.2, 9.09], "O54": [4.55, 5.49, 1.16], "O55": [7.71, 6.32, 0.2], "O56": [0.66, 10.52, 7.33], "O57": [10.6, 7.63, -0.2], "O58": [1.55, 10.74, 10.7], "O59": [6.84, 0.37, 2.34], "O60": [4.86, 2.38, 2.39], "O61": [2.57, 0.8, 8.45], "O62": [7.72, 5.04, 2.74], "O63": [6.73, 0.17, 10.93], "O64": [2.75, 3.33, 4.2], "O65": [5.63, 3.45, 9.09], "O66": [1.21, 6.13, 2.27], "O67": [6.93, 8.95, 9.85], "O68": [3.42, 7.65, 3.67], "O69": [1.97, 0.9, 1.71], "O70": [6.42, 7.64, 3.71], "O71": [8.74, 7.32, 8.28], "O72": [9.57, 11.17, 3.2], "O73": [7.42, 9.04, 1.39], "O74": [0.33, 4.84, 4.98], "O75": [9.01, 3.77, 6.41], "O76": [10.92, 2.77, 2.84], "O77": [11.05, 2.01, 9.34], "O78": [1.33, 0.1, 4.44], "O79": [5.76, 7.34, 6.39], "O80": [4.69, 11.21, 0.14], "O81": [4.67, 8.66, 1.22], "O82": [0.08, 6.66, 7.31], "O83": [2.88, 4.98, 8.99], "O84": [5.43, 4.7, 4.19], "O85": [6.99, 3.3, 0.66], "O86": [9.53, 1.6, 0.71], "O87": [5.79, 12.0, 8.19], "O88": [5.74, 6.25, 9.14], "O89": [3.49, 2.55, 10.79], "O90": [9.59, 0.9, 5.74], "O91": [1.75, 3.68, 0.8], "O92": [9.65, 7.33, 2.91], "O93": [4.15, 9.03, 9.37], "O94": [0.89, 2.47, 6.62], "O95": [6.27, 4.3, 6.54], "O96": [3.92, 10.51, 3.19], "O97": [3.43, 9.99, 6.46], "O98": [1.84, 6.4, 11.13], "O99": [6.57, 1.68, 5.75], "O100": [8.49, 1.46, 8.64], "O101": [3.35, 5.79, 6.27], "O102": [3.7, 3.16, 7.07], "O103": [-0.19, 5.17, 9.62], "O104": [8.58, 6.38, 5.56], "C105": [0.7, 8.58, 4.52]}}, "gap_in_hse06_ev": 2.21, "gap_in_r2scan_ev": 1.24, "levels": [{"charges": "+2/+1", "above_valence_edge_in_hse06_ev": null, "below_conduction_edge_in_hse06_ev": null, "notes_on_hse06": ["Here there is no value, as a carrier is spread over the cell at charge +2 and +1.", "Here charge +2 is the lowest of those tried in some or all of the gap, with a spread electron, so the defect probably ionises further. That state's energy and range are rough."]}, {"charges": "+1/0", "above_valence_edge_in_hse06_ev": null, "below_conduction_edge_in_hse06_ev": null, "notes_on_hse06": ["Here there is no value, as a carrier is spread over the cell at charge +1 and 0."]}, {"charges": "0/−1", "above_valence_edge_in_hse06_ev": null, "below_conduction_edge_in_hse06_ev": null, "notes_on_hse06": ["Here there is no value, as a carrier is spread over the cell at charge 0 and −1."]}, {"charges": "−1/−2", "above_valence_edge_in_hse06_ev": null, "below_conduction_edge_in_hse06_ev": null, "notes_on_hse06": ["Here there is no value, as a carrier is spread over the cell at charge −1."]}], "vertical_levels": [{"from_charge": "−2", "to_charge": "−1", "above_valence_edge_in_hse06_ev": 1.55, "below_conduction_edge_in_hse06_ev": 0.66}], "states_in_hse06": [{"charge": "+2", "unpaired_electrons": 0, "carriers": "some spread over the cell", "lowest_of_the_charges_tried_at_fermi_levels": "throughout the gap", "bonds_of_the_added_C": "O at 1.27, O at 1.28, O at 1.29 Å", "new_bonds_between_anions": ["O66–C105 at 1.27 Å", "O68–C105 at 1.29 Å", "O101–C105 at 1.28 Å"], "shortest_new_or_shortened_unbridged_contacts_between_the_films_cations": ["In1–In8 at 2.86 Å"], "other_minima": [{"uncorrected_energy_over_this_in_hse06_ev": 0.23, "unpaired_electrons": 0, "carriers": "some trapped elsewhere in the film"}], "unpaired_electrons_tried_in_either_method": [0, 2], "starts": {"HSE06": 2, "r²SCAN": 23}, "largest_force_ev_per_angstrom": 0.026, "relaxed_positions_of_atoms_that_moved_over_0.15_angstrom": {"In1": [3.74, 7.02, 1.63], "In2": [8.35, 6.93, 2.27], "In3": [7.17, 2.93, 7.9], "In4": [1.9, 1.08, 10.73], "In5": [4.43, 4.84, 7.98], "In6": [4.25, 1.74, 8.86], "In7": [0.46, 5.69, 1.01], "In8": [5.02, 6.79, 4.18], "In9": [-0.02, 9.47, 10.79], "In10": [6.47, 4.93, 10.5], "In11": [10.0, 2.88, 5.15], "In12": [1.29, 3.44, 8.67], "In13": [7.7, 0.83, 4.06], "In14": [5.9, 9.74, 2.69], "In15": [7.52, 8.46, 5.31], "In17": [9.16, 3.39, 1.96], "In18": [9.37, 5.42, 7.98], "In19": [0.27, 0.83, 2.59], "In20": [10.04, 8.5, 7.57], "In21": [7.57, 4.81, 4.95], "In22": [2.88, 10.09, 1.47], "In23": [5.36, -0.19, 6.12], "In24": [1.29, 6.49, 9.38], "In25": [2.38, 9.84, 8.19], "In26": [6.07, 4.24, 2.13], "In27": [1.32, 4.07, 3.93], "In28": [6.19, 1.55, 0.45], "In30": [10.71, 6.75, 4.77], "In31": [8.81, 10.9, 1.06], "In32": [5.86, 7.96, 8.05], "In33": [-0.04, 8.47, 2.44], "In34": [7.51, 10.87, 8.82], "In35": [2.4, 9.41, 4.56], "In36": [10.55, 10.54, 4.83], "In37": [3.79, 1.39, 3.12], "In38": [5.48, 9.78, -0.81], "In39": [2.07, 1.16, 6.29], "In40": [2.82, 4.19, 11.91], "In41": [8.28, 7.82, 10.58], "In42": [4.57, 3.3, 5.41], "O43": [6.72, 10.31, 4.58], "O44": [2.16, 8.44, 2.47], "O45": [0.91, 8.48, 9.05], "O46": [11.23, 10.36, 0.85], "O47": [10.3, 4.18, 0.41], "O48": [9.34, 9.17, 5.81], "O49": [8.16, 2.82, 3.92], "O51": [6.75, 9.68, 7.19], "O52": [1.22, 0.07, 4.43], "O53": [8.16, 4.21, 9.33], "O54": [5.02, 5.39, 0.76], "O55": [7.89, 6.34, 0.27], "O56": [0.64, 10.63, 7.17], "O57": [10.92, 7.68, -0.36], "O58": [1.9, 10.22, 10.84], "O59": [6.8, 0.28, 2.07], "O60": [4.69, 2.66, 1.69], "O61": [2.46, 0.69, 8.57], "O62": [7.93, 4.98, 2.74], "O63": [6.88, 0.14, 10.8], "O64": [2.75, 2.61, 4.5], "O65": [5.45, 3.39, 9.35], "O66": [1.82, 6.15, 4.76], "O67": [6.72, 8.97, 9.81], "O68": [2.87, 7.72, 5.92], "O69": [2.24, 0.96, 1.6], "O70": [6.72, 7.92, 3.23], "O71": [8.57, 7.28, 8.53], "O73": [8.89, 8.8, 1.24], "O74": [-0.19, 4.6, 5.21], "O75": [8.71, 3.99, 6.55], "O76": [10.89, 2.67, 3.07], "O77": [11.17, 1.9, 9.37], "O78": [0.25, -2.59, 4.53], "O79": [5.95, 7.28, 5.99], "O80": [4.77, 11.78, -0.59], "O81": [4.74, 9.0, 0.99], "O82": [-0.27, 6.57, 7.42], "O83": [2.48, 5.16, 8.43], "O84": [5.57, 4.7, 4.09], "O85": [7.29, 3.29, 0.65], "O86": [9.69, 1.57, 0.73], "O87": [6.02, 12.24, 7.81], "O88": [5.57, 6.18, 9.02], "O89": [2.64, 2.97, 10.28], "O90": [9.3, 0.94, 5.71], "O91": [2.01, 4.62, 2.08], "O92": [10.52, 6.59, 2.32], "O93": [4.13, 9.01, 8.83], "O94": [0.47, 2.32, 7.1], "O95": [6.02, 4.14, 6.64], "O97": [3.38, 10.56, 6.2], "O98": [1.9, 6.25, 11.45], "O99": [5.35, 1.48, 4.68], "O101": [3.62, 5.62, 5.91], "O102": [3.45, 2.79, 7.17], "O103": [-0.02, 4.82, 9.66], "O104": [8.59, 6.67, 4.73], "C105": [2.74, 6.49, 5.56]}}, {"charge": "+1", "unpaired_electrons": 1, "carriers": "some spread over the cell", "bonds_of_the_added_C": "O at 1.25, O at 1.29, O at 1.30 Å", "new_bonds_between_anions": ["O66–C105 at 1.29 Å", "O68–C105 at 1.25 Å", "O101–C105 at 1.30 Å"], "shortest_new_or_shortened_unbridged_contacts_between_the_films_cations": ["In1–In8 at 2.90 Å", "In8–In35 at 3.11 Å"], "atoms_with_most_spin": [{"atom": "In35", "spin": 0.05, "from_the_added_atom_angstrom": 3.2, "bonds": "O at 2.22, O at 2.38, O at 2.42, O at 2.44, In at 3.12 Å"}], "unpaired_electrons_tried_in_either_method": [1, 3], "starts": {"HSE06": 2, "r²SCAN": 22}, "largest_force_ev_per_angstrom": 0.05, "relaxed_positions_of_atoms_that_moved_over_0.15_angstrom": {"In1": [3.65, 6.95, 1.52], "In2": [8.33, 6.92, 2.32], "In3": [7.08, 2.95, 7.91], "In4": [1.83, 1.02, 10.76], "In5": [4.36, 4.86, 8.05], "In6": [4.18, 1.72, 8.87], "In7": [0.42, 5.72, 0.9], "In8": [4.72, 6.97, 4.22], "In9": [0.03, 9.34, 10.84], "In10": [6.33, 4.92, 10.59], "In11": [9.86, 2.98, 5.14], "In12": [1.17, 3.35, 8.73], "In13": [7.85, 0.75, 3.97], "In14": [5.92, 9.74, 2.61], "In15": [7.52, 8.54, 5.26], "In17": [9.12, 3.42, 1.98], "In18": [9.21, 5.42, 8.06], "In19": [0.27, 0.85, 2.63], "In20": [9.89, 8.52, 7.65], "In21": [7.32, 5.23, 5.13], "In22": [2.87, 10.04, 1.5], "In23": [5.38, -0.1, 6.1], "In24": [1.18, 6.45, 9.2], "In25": [2.34, 9.82, 8.18], "In26": [6.02, 4.25, 2.22], "In27": [1.25, 4.15, 3.88], "In28": [6.23, 1.53, 0.46], "In30": [10.78, 6.8, 4.87], "In31": [8.89, 10.9, 0.97], "In32": [6.0, 7.9, 8.05], "In33": [-0.07, 8.51, 2.52], "In34": [7.49, 10.91, 8.83], "In35": [2.73, 9.31, 4.72], "In37": [3.72, 1.44, 3.12], "In38": [5.3, 9.7, -0.88], "In39": [2.02, 1.2, 6.26], "In40": [2.79, 4.16, 11.87], "In41": [8.16, 7.81, 10.61], "In42": [4.48, 3.36, 5.41], "O43": [6.72, 10.38, 4.55], "O44": [1.92, 8.27, 1.81], "O45": [0.85, 8.49, 9.03], "O46": [11.12, 10.35, 0.8], "O47": [10.23, 4.22, 0.4], "O48": [9.35, 9.26, 5.86], "O49": [8.15, 2.71, 3.79], "O51": [6.72, 9.67, 7.15], "O52": [1.33, 0.05, 4.42], "O53": [8.04, 4.2, 9.37], "O54": [5.07, 5.26, 0.64], "O55": [7.8, 6.35, 0.33], "O56": [0.67, 10.69, 7.16], "O57": [10.77, 7.54, -0.7], "O58": [1.93, 10.17, 10.84], "O59": [6.9, 0.22, 2.0], "O60": [4.68, 2.64, 1.7], "O61": [2.39, 0.66, 8.66], "O62": [7.84, 5.01, 2.9], "O63": [7.08, 0.36, 10.75], "O64": [2.68, 2.7, 4.46], "O65": [5.36, 3.37, 9.37], "O66": [1.85, 6.13, 4.94], "O67": [6.67, 9.08, 9.85], "O68": [2.21, 7.27, 6.8], "O69": [2.19, 0.93, 1.59], "O70": [6.61, 7.93, 3.26], "O71": [8.28, 7.31, 8.46], "O72": [9.65, 11.06, 3.04], "O73": [8.87, 8.78, 1.23], "O74": [-0.24, 4.66, 5.2], "O75": [8.55, 4.13, 6.49], "O76": [10.88, 2.7, 3.09], "O77": [11.11, 1.86, 9.39], "O78": [0.32, -2.63, 4.54], "O79": [6.17, 7.07, 5.94], "O80": [4.83, 11.75, -0.6], "O81": [4.73, 8.97, 0.96], "O82": [-0.45, 6.57, 7.53], "O83": [2.39, 5.0, 8.48], "O85": [7.27, 3.3, 0.73], "O86": [9.74, 1.61, 0.77], "O87": [6.0, 12.25, 7.84], "O88": [5.51, 6.2, 9.08], "O89": [2.58, 2.89, 10.31], "O90": [9.33, 0.95, 5.64], "O91": [1.95, 4.62, 2.03], "O92": [10.52, 6.59, 2.19], "O93": [4.12, 8.94, 8.73], "O94": [0.38, 2.34, 7.08], "O95": [5.9, 4.16, 6.7], "O97": [3.42, 10.69, 6.33], "O98": [1.85, 6.12, 11.27], "O99": [5.22, 1.53, 4.7], "O100": [8.54, 1.58, 8.55], "O101": [3.67, 5.72, 6.09], "O102": [3.39, 2.7, 7.14], "O103": [-0.16, 4.75, 9.62], "O104": [8.68, 6.86, 4.6], "C105": [2.55, 6.38, 5.99]}}, {"charge": "0", "unpaired_electrons": 0, "carriers": "some spread over the cell", "bonds_of_the_added_C": "O at 1.25, O at 1.29, O at 1.30 Å", "new_bonds_between_anions": ["O66–C105 at 1.29 Å", "O68–C105 at 1.25 Å", "O101–C105 at 1.30 Å"], "shortest_new_or_shortened_unbridged_contacts_between_the_films_cations": ["In1–In8 at 2.88 Å", "In8–In35 at 3.11 Å"], "unpaired_electrons_tried_in_either_method": [0, 2], "starts": {"HSE06": 2, "r²SCAN": 32}, "largest_force_ev_per_angstrom": 0.017, "relaxed_positions_of_atoms_that_moved_over_0.15_angstrom": {"In1": [3.67, 6.95, 1.51], "In2": [8.35, 6.93, 2.31], "In3": [7.08, 2.95, 7.9], "In4": [1.84, 1.0, 10.76], "In5": [4.36, 4.86, 8.06], "In6": [4.18, 1.71, 8.87], "In7": [0.44, 5.72, 0.89], "In8": [4.73, 6.97, 4.19], "In9": [0.03, 9.35, 10.83], "In10": [6.34, 4.93, 10.59], "In11": [9.86, 2.98, 5.13], "In12": [1.17, 3.34, 8.74], "In13": [7.85, 0.75, 3.97], "In14": [5.93, 9.75, 2.59], "In15": [7.52, 8.54, 5.25], "In17": [9.13, 3.43, 1.97], "In18": [9.22, 5.42, 8.06], "In19": [0.28, 0.85, 2.63], "In20": [9.89, 8.52, 7.64], "In21": [7.32, 5.23, 5.13], "In22": [2.86, 10.03, 1.51], "In23": [5.38, -0.09, 6.09], "In24": [1.19, 6.45, 9.19], "In25": [2.35, 9.82, 8.16], "In26": [6.03, 4.25, 2.22], "In27": [1.25, 4.15, 3.88], "In28": [6.24, 1.53, 0.44], "In30": [10.78, 6.8, 4.86], "In31": [8.91, 10.9, 0.96], "In32": [6.0, 7.9, 8.05], "In33": [-0.06, 8.5, 2.51], "In34": [7.49, 10.91, 8.82], "In35": [2.74, 9.3, 4.72], "In37": [3.73, 1.44, 3.11], "In38": [5.27, 9.68, -0.89], "In39": [2.02, 1.2, 6.25], "In40": [2.81, 4.16, 11.86], "In41": [8.17, 7.83, 10.6], "In42": [4.49, 3.36, 5.41], "O43": [6.72, 10.38, 4.54], "O44": [1.94, 8.25, 1.82], "O45": [0.85, 8.49, 9.01], "O46": [11.15, 10.35, 0.8], "O47": [10.24, 4.21, 0.39], "O48": [9.34, 9.27, 5.86], "O49": [8.16, 2.72, 3.78], "O51": [6.71, 9.67, 7.14], "O52": [1.33, 0.06, 4.41], "O53": [8.04, 4.2, 9.37], "O54": [5.08, 5.26, 0.64], "O55": [7.81, 6.36, 0.32], "O56": [0.68, 10.69, 7.15], "O57": [10.78, 7.54, -0.71], "O58": [1.95, 10.16, 10.85], "O59": [6.91, 0.23, 1.99], "O60": [4.69, 2.64, 1.68], "O61": [2.4, 0.65, 8.66], "O62": [7.85, 5.01, 2.89], "O63": [7.11, 0.38, 10.73], "O64": [2.69, 2.7, 4.45], "O65": [5.37, 3.37, 9.37], "O66": [1.86, 6.12, 4.92], "O67": [6.66, 9.09, 9.85], "O68": [2.23, 7.24, 6.8], "O69": [2.2, 0.93, 1.58], "O70": [6.63, 7.94, 3.24], "O71": [8.28, 7.31, 8.45], "O72": [9.66, 11.07, 3.03], "O73": [8.89, 8.79, 1.23], "O74": [-0.23, 4.65, 5.2], "O75": [8.56, 4.13, 6.49], "O76": [10.88, 2.7, 3.09], "O77": [11.11, 1.86, 9.4], "O78": [0.31, -2.64, 4.54], "O79": [6.16, 7.07, 5.93], "O80": [4.84, 11.74, -0.6], "O81": [4.73, 8.94, 0.96], "O82": [-0.44, 6.57, 7.53], "O83": [2.39, 4.99, 8.49], "O85": [7.28, 3.31, 0.72], "O86": [9.75, 1.61, 0.77], "O87": [6.0, 12.25, 7.84], "O88": [5.51, 6.2, 9.08], "O89": [2.6, 2.88, 10.3], "O90": [9.34, 0.95, 5.64], "O91": [1.97, 4.63, 2.02], "O92": [10.53, 6.58, 2.19], "O93": [4.11, 8.91, 8.72], "O94": [0.39, 2.34, 7.08], "O95": [5.91, 4.16, 6.7], "O96": [4.07, 10.59, 3.12], "O97": [3.43, 10.7, 6.32], "O98": [1.88, 6.12, 11.26], "O99": [5.23, 1.54, 4.69], "O100": [8.54, 1.59, 8.54], "O101": [3.67, 5.68, 6.09], "O102": [3.4, 2.69, 7.13], "O103": [-0.15, 4.76, 9.63], "O104": [8.68, 6.85, 4.61], "C105": [2.56, 6.35, 5.99]}}, {"charge": "−1", "unpaired_electrons": 1, "carriers": "some spread over the cell", "bonds_of_the_added_C": "O at 1.25, O at 1.29, O at 1.30 Å", "new_bonds_between_anions": ["O66–C105 at 1.29 Å", "O68–C105 at 1.25 Å", "O101–C105 at 1.30 Å"], "shortest_new_or_shortened_unbridged_contacts_between_the_films_cations": ["In22–In35 at 2.91 Å", "In1–In8 at 2.97 Å", "In8–In35 at 3.14 Å"], "atoms_with_most_spin": [{"atom": "In1", "spin": 0.09, "from_the_added_atom_angstrom": 4.7, "bonds": "O at 2.29, O at 2.31, O at 2.31, O at 2.38, In at 2.97 Å"}], "other_minima": [{"uncorrected_energy_over_this_in_hse06_ev": 1.65, "unpaired_electrons": 1, "carriers": "on or beside the defect"}], "unpaired_electrons_tried_in_either_method": [1], "starts": {"HSE06": 4, "r²SCAN": 28}, "largest_force_ev_per_angstrom": 0.02, "relaxed_positions_of_atoms_that_moved_over_0.15_angstrom": {"In1": [3.69, 6.91, 1.42], "In2": [8.34, 6.95, 2.3], "In3": [7.07, 2.94, 7.92], "In4": [1.88, 0.92, 10.8], "In5": [4.33, 4.88, 8.1], "In6": [4.18, 1.68, 8.88], "In7": [0.49, 5.88, 1.02], "In8": [4.74, 7.03, 4.19], "In9": [0.17, 9.16, 10.94], "In10": [6.33, 4.93, 10.6], "In11": [9.86, 2.98, 5.14], "In12": [1.22, 3.26, 8.7], "In13": [7.89, 0.75, 3.93], "In14": [6.02, 9.76, 2.53], "In15": [7.53, 8.56, 5.29], "In17": [9.16, 3.46, 1.94], "In18": [9.16, 5.43, 8.03], "In19": [0.31, 0.89, 2.62], "In20": [9.92, 8.53, 7.71], "In21": [7.3, 5.26, 5.13], "In22": [2.82, 9.89, 1.7], "In23": [5.39, -0.09, 6.05], "In24": [1.07, 6.35, 9.23], "In25": [2.36, 9.71, 8.08], "In26": [6.05, 4.26, 2.23], "In27": [1.28, 4.16, 3.92], "In28": [6.28, 1.55, 0.43], "In29": [9.55, 2.91, 10.27], "In30": [10.76, 6.8, 4.87], "In31": [8.98, 10.96, 0.87], "In32": [5.99, 7.91, 8.05], "In33": [-0.11, 8.63, 2.59], "In34": [7.5, 10.91, 8.81], "In37": [3.76, 1.48, 3.09], "In38": [5.2, 9.67, -0.88], "In39": [2.02, 1.16, 6.27], "In40": [2.78, 4.09, 11.89], "In41": [8.15, 7.84, 10.56], "In42": [4.47, 3.39, 5.44], "O43": [6.77, 10.39, 4.52], "O44": [1.6, 8.05, 1.4], "O45": [0.91, 8.45, 9.05], "O46": [11.12, 10.4, 0.74], "O47": [10.3, 4.34, 0.41], "O48": [9.35, 9.27, 5.91], "O49": [8.19, 2.72, 3.74], "O51": [6.7, 9.69, 7.13], "O52": [1.27, 0.16, 4.49], "O53": [8.01, 4.22, 9.37], "O54": [5.06, 5.23, 0.64], "O55": [7.79, 6.39, 0.31], "O56": [0.66, 10.63, 7.19], "O57": [10.73, 7.37, -0.97], "O58": [2.06, 10.09, 10.99], "O59": [7.01, 0.25, 1.95], "O60": [4.72, 2.66, 1.66], "O61": [2.44, 0.54, 8.67], "O62": [7.86, 5.03, 2.89], "O63": [7.14, 0.43, 10.69], "O64": [2.71, 2.73, 4.45], "O65": [5.34, 3.37, 9.39], "O66": [1.85, 6.16, 4.95], "O67": [6.63, 9.12, 9.85], "O68": [2.33, 7.38, 6.74], "O69": [2.2, 0.96, 1.62], "O70": [6.67, 7.95, 3.24], "O71": [8.21, 7.32, 8.39], "O72": [9.72, 11.04, 3.0], "O73": [8.92, 8.81, 1.16], "O74": [-0.21, 4.65, 5.26], "O75": [8.52, 4.12, 6.46], "O76": [10.89, 2.74, 3.09], "O77": [11.17, 1.78, 9.41], "O78": [0.29, -2.62, 4.6], "O79": [6.18, 7.08, 5.96], "O80": [4.88, 11.75, -0.6], "O81": [4.77, 8.91, 0.98], "O82": [-0.44, 6.57, 7.56], "O83": [2.33, 4.98, 8.44], "O84": [5.4, 4.84, 4.12], "O85": [7.3, 3.34, 0.72], "O86": [9.81, 1.7, 0.73], "O87": [6.0, 12.25, 7.82], "O88": [5.48, 6.21, 9.12], "O89": [2.6, 2.82, 10.3], "O90": [9.32, 0.94, 5.63], "O91": [2.01, 4.68, 2.08], "O92": [10.49, 6.68, 2.27], "O93": [4.12, 8.89, 8.71], "O94": [0.38, 2.27, 7.08], "O95": [5.87, 4.17, 6.75], "O96": [4.24, 10.7, 3.06], "O97": [3.43, 10.6, 6.25], "O98": [1.85, 5.96, 11.19], "O99": [5.25, 1.58, 4.72], "O100": [8.57, 1.61, 8.52], "O101": [3.64, 5.67, 6.12], "O102": [3.35, 2.65, 7.15], "O103": [-0.25, 4.54, 9.52], "O104": [8.68, 6.86, 4.65], "C105": [2.58, 6.41, 5.98]}}, {"charge": "−2", "unpaired_electrons": 0, "formation_energy_in_r2scan_ev": 10.8, "correction_included_in_hse06_ev": 0.42, "bonds_of_the_added_C": "In at 2.11, In at 2.13, In at 2.17, In at 2.19 Å", "other_minima": [{"uncorrected_energy_over_this_in_hse06_ev": -0.59, "unpaired_electrons": 0, "carriers": "some spread over the cell"}], "unpaired_electrons_tried_in_either_method": [0], "starts": {"HSE06": 2, "r²SCAN": 17}, "largest_force_ev_per_angstrom": 0.037, "relaxed_positions_of_atoms_that_moved_over_0.15_angstrom": {"In30": [10.68, 6.87, 4.69], "In35": [2.67, 9.24, 4.63], "O48": [9.29, 9.2, 5.9], "O68": [3.59, 7.6, 3.6], "O78": [1.36, 0.4, 4.38], "O92": [9.72, 7.07, 2.72]}}]}